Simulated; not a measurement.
{"formula": "CoRh6Zn", "space_group": "C2/m", "property": "altermagnetism and spin splitting", "method": {"name": "r²SCAN", "program": "dft", "known_error": "Its classing of a given order agreed with a second analysis for all 137 antiferromagnets in our tests, so it is as sure as the calculated order and structure."}, "notes": ["The remaining notes are on the crystal's structure and ground state.", "r²SCAN puts the magnetic metals Cr, Fe and Co too low in energy beside many of their compounds, so one that has been made can seem unstable, most of all where that element is among its competing phases.", "r²SCAN can give a metal moments that are too large, or that the real one lacks, and can choose the wrong order."], "structure": {"cell": {"a": 8.397, "b": 3.778, "c": 7.571, "beta": 116.82}, "sites": [["Co", "2a", 0, 0, 0], ["Rh", "4i", 0.2483, 0, 0.3729], ["Rh", "4i", 0.252, 0, 0.8777], ["Rh", "4i", 0.5, 0, 0.7534], ["Zn", "2c", 0, 0, 0.5]], "relaxed_in": "r²SCAN", "starting_structure": "a calculated one from the Alexandria database"}, "values": {"is_altermagnet": false, "largest_spin_moment_within_a_sphere_μB": 2.19}, "ground_state": {"method": "r²SCAN", "program": "dft", "energy_above_hull_meV_per_atom": 26, "magnetic_order": "antiferromagnetic"}, "notes_on_the_results": {"notes": ["In the calculated order, spins are parallel out to 4.60 Å, and opposed in half of the Co–Co pairs at 7.06 Å and in half at 7.56 Å. The real crystal's pattern can be another.", "It isn't an altermagnet, since a translation takes one spin's atoms to the other's, which makes the two spins' bands the same at every k-point. None of the orders that were searched is one."]}}